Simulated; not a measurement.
{"film": "W", "face": "W(110)", "precursor": "WBr5", "co_reactants": ["HI", "H2"], "about": "A calculated cycle of thermal atomic layer deposition (ALD), in growth on one face of the film itself, so it says nothing of nucleation on another material. Its values are calculated, and use a measurement only where they say so. The precursor and the process may never have been tried, and volatility wasn't calculated. * marks an adsorbed species, (g) a gas and (s) a solid. Formulas show which atoms are joined, and no multiple bonds.", "caveat": "In rev-vdW-DF2's tests of this slab with Cl, CO and an adatom, a finer k-mesh than the energies' moved an energy of adsorption by up to 0.04 eV (2.1%), a wider cell (where the site was the same) by 0.010 eV (0.5%), and more held layers by 0.02 eV (0.8%), where the percentages are of those energies' mean size.", "series": ["Thermal ALD on W(110) with HI and then H2, in which the metal's precursor changes", "Thermal ALD on W(110) from WBr5, in which the co-reactant changes", "Thermal ALD from WBr5 and HI and then H2, in which the film or its face changes"], "conditions": "WBr5 at 10 Pa for 2 s, then HI at 100 Pa for 10 s, then H2 at 100 Pa for 10 s, each followed by 5 s in vacuum.", "method": {"slab": "The slab was cut from the crystal at rev-vdW-DF2's lattice (a = 3.172 Å), and is 6.7 Å thick, with its lowest 50% of atoms held.", "dft": "Plane-wave PAW DFT in our DFT code. Each adsorbed fragment and each step was calculated alone on a slab about 11 to 14 Å wide. Learned potentials proposed poses and paths, and rev-vdW-DF2 gave the structures and the adsorbates' harmonic vibrations. r²SCAN+rVV10, optB88-vdW and RPBE are single points on those. optB88-vdW is close kin to rev-vdW-DF2, so their agreement shows little. RPBE has no dispersion, and can leave a molecule unbound on those structures, which acts as a false barrier to its landing, so its kinetics means little for bulky precursors.", "network": "The steps were listed by rule: the loss of each ligand, the scissions of small fragments, chosen transfers of H and of ligands, and the ways to volatile products. A step outside that list may be faster. A metal complex or silane that any of our cycles doses is taken only in the pose in which it lands, even where a step makes it on the face. Some have a form that is lower by 0.2 to about 2 eV, so such a step can be far too slow.", "rates": "Harmonic transition-state theory, on the adsorbates' own modes less a saddle's lowest, with those under 50 cm⁻¹ raised to that, and ideal gases with their full entropy. There's no tunnelling, and equivalent paths count once. Diffusion and a molecule's landing in its adsorbed state are assumed to have no barrier. An atom joins or leaves a solid, with no barrier, as a bare adatom. On a flat face a lone one usually lies well above the solid, so the last ligand may leave more easily at a real step or island. A metal atom can also do so with one of the face's O, as at a kink, and in a further run with one halogen. Either can give etching, which may or may not be real. Where DFT's layers of a compound film's own elements, or of Al or Zn, gather into islands, atoms also pass straight between those and the solids, which can speed etching as well as growth, though a step's values are a lone adatom's. Other atoms first have to leave theirs.", "simulation": "Our own mean-field rate equations, with 15 sites a nm² and nothing fitted to measurements, ran from the clean face for up to 100 cycles. Residues can go on building up for thousands, so even a growth that isn't marked as still changing may later fall, or stop. By-products never return, one with a metal, Si or B but no C or H leaves no faster than its vapour pressure in that functional allows (where it isn't also a reactant, and the calculated solids and 100 Pa of O2 can make it up; RPBE's is often many powers of ten above the others', and can give false etching), and the face keeps its structure. In a cycle, residues stay on top and block the face, and a solid that their chemical potentials favour is only noted. The precursor was also run by itself, on the steps that all its cycles on this face share, and once more with its metal's carbides, nitrides, oxides and phosphides free to grow and one atomic layer of the film within reach. Any carbon of its own can also become graphite, with no barrier, in a third such run, and in no other. In those three its own O, and its N except on a nitride, are crowded as its other fragments are. No other solid has a surface of its own, so the model can miss the growth of an oxide that ends a real window. The cycles ended sooner only where they repeated exactly, or were very slow to integrate. Any others are marked as still changing if their deposit varied by over 5% plus 0.005 atoms a nm² in the last 30, unless they swing. A swing's mean can depend on the time steps. Bare foreign adatoms that are under 1e-20 a site name no solid, unless the face also holds islands of them, or bare carbon chains. A gas whose solids weren't calculated is assumed to have another halide's vapour pressure: WBr3 takes WCl3's, WBr4 takes WCl4's, WI3 takes WCl3's and WI4 takes WCl4's. In rev-vdW-DF2 at 300 °C, 37 pairs of one metal's like chlorides, bromides and iodides, of which at least one was under 100 Pa, differed by a mean 0.8 powers of ten (6% of the free energy of vaporisation), and Mo's and Rh's fluorides by up to 4.", "crowding": "A fragment's binding weakens as in DFT's layers of it, or of one with the same two or more atoms other than H, and steeply beyond the densest, which a small cell can make too sharp for a large ligand. Any other, and NH3, is raised by the layer's spreading pressure times its van der Waals footprint, and if it's volatile by at most its binding. Any attraction in DFT's layers is left out, unless single atoms gather into islands. A gas with a calculated vapour pressure counts as volatile above 1e-4 Pa, a sharp switch that can itself start or stop the growth. Only this cycle's own layers lend their curves, so another cycle on this face may crowd the same fragment differently. A molecule that may lie on top of the layer takes almost no room, so one that evaporates slowly can pile up past a layer. A metal complex's saddle is raised as its reactants are, and any other by the mean of its two sides. There are no hydrogen bonds between unlike species, so NH3 and H2O are hindered too much. In 5678 of our rev-vdW-DF2 calculations of a fragment or a saddle in a layer of another, made after this rule was chosen, the mean rise was 0.52 eV, and 0.80 eV by this rule, whose mean error was 0.50 eV (77% of the rises' mean size). 40% of those layers were of O, CO, Cl or F, and 75% on pure metals. A full layer can jam, since a step's products need their whole size in it, which can give a false lack of growth. Growth can be very sensitive to those sizes: making one residue 7% smaller cut one cycle's a hundredfold, and giving fragments that differ only in H their own sizes, in place of one, moved some onsets by over 200 K, in several functionals alike. The model also assumes that H crowds only H, that bare metal atoms crowd only each other, that a co-reactant's own O, N, halogen, Si, B, Al or Zn species crowd only each other (but for O beside a halide or oxide precursor), and that all the rest crowd each other. In DFT's layers those groups do crowd each other. The assumption stands in for a real layer's defects and for reactions on top of it, so the groups' amounts can add up to more than a real face holds. One further run has a single group."}, "checks_against_measurements": ["This model missed our pass mark against published processes (70% of each outcome right, and temperatures within 50 K, better than guessing their median and 75% in order). So did an earlier version, whose cases guided its changes. It ran at its own doses, on flat faces, and is fitted to no case, but wasn't built blind to any. Growth counted, self-limited or not, at any temperature that the paper tried, unless one foreign solid stayed favoured. The figures are rev-vdW-DF2's. Its new cases are too few for a pass. Of 6 processes that grew the metal, it grew it in 3, but all of those are just old cases with one more dose. In 6 that grew an oxide or a nitride, it grew no metal, but nothing else either. For 7 precursors, its temperatures of decomposition were a mean 219 K from the published ones (42% of the absolute temperature; +162 K with its sign), or 120 K (23%; +40 K) if their carbon can become graphite, against 85 K for guessing their median. Many of the published ones are only upper bounds, and one is disputed. On the old cases, which are no test of the changes, it grew the metal in 19 of the 24 that did (RPBE in 4, and rev-vdW-DF2 in 2 if every adsorbate crowds every other), and wrongly in 3 of the 11 that didn't. It was off by 78 K (16%; +58 K) in 18 lowest reported temperatures of growth, against 47 K for guessing, and by 267 K (50%; +255 K) in 8 of decomposition, or 126 K (24%; +37 K) with graphite, against 86 K. Temperatures outside 50 to 650 °C count as those ends, and without graphite 9 of the 15 precursors didn't decompose below 650 °C. Most of the processes that grew the metal burn the ligands of Ru, Rh or Ir, and none confirms the model's growth from a chloride, or of a silicide or an aluminide.", "The model also missed our pass mark on published processes for Co, Cu, Ni, Pt, W and four nitrides, with no silicide or aluminide among them. They were listed beforehand, but the model was then changed after runs on closely related cycles, and a few weren't calculated. In rev-vdW-DF2 it grew the metal in 13 of 15 that did (7 if every adsorbate crowds every other, and 4 in RPBE), though two of those were only a Cu precursor's own decomposition. The count stayed at 13 until more of nitrogen's steps were added, which made it 14, but that came after these results had been seen, so the gain is no test. It grew the metal in just 2 of 12 more that had been set aside as poorer tests. It grew a conducting nitride in 2 of 10 that did, and only from 450 °C. Of 28 that gave an oxide, another nitride or nothing, it wrongly grew the conductor in 11 (4 with that crowding), and nothing in 14. With O₂ or O₃ as the only co-reactant, all 12 processes of Co, Cu, Ni and W really gave oxides, but it gave the metal in 7. It was off by a mean 122 K (23% of the absolute temperature; +89 K with its sign) in 11 lowest reported temperatures of growth, most of all on the nitrides, against 79 K for guessing their median. In 11 temperatures of decomposition, many only bounds and none on Cu or Ni, it was off by 264 K (51%; +264 K), or 135 K (26%; +84 K) with graphite, against 66 K. Those figures count as 650 °C the 2 that didn't grow below that, and the 7 that didn't decompose (1 with graphite).", "Against the tabulated enthalpies of 26 whole reactions of 12 precursors (halides, carbonyls and RuO₄), for each molecule of precursor, the mean absolute error was 1.57 eV (47% of the mean size) in rev-vdW-DF2, 1.59 (47%) in r²SCAN+rVV10, 1.94 (57%) in optB88-vdW and 1.76 (52%) in RPBE. Every one was too far uphill in every method, so the methods' spread doesn't show this error. VASP repeated three of them in all but RPBE, and was a further 0.05 to 0.36 eV uphill (2% to 13% of the error). In rev-vdW-DF2, 93 differences between them of over 0.3 eV (5.1 on average) were 15% off, and 95% had the right sign. So rev-vdW-DF2 missed our pass mark (0.5 eV and 15%). For 3 that burn two precursors' ligands, the mean absolute error was 5.53 eV (8.9% of the mean size) in rev-vdW-DF2, 4.46 (7.1%) in r²SCAN+rVV10, 5.67 (9.1%) in optB88-vdW and 4.88 (7.8%) in RPBE. So rev-vdW-DF2 missed our pass mark (the same).", "Against 15 barriers of small molecules on Ru, Rh, Ir and NiAl, derived from measurements (three are those of functionals that match molecular beams, one of them RPBE), the mean absolute error was 0.41 eV (46% of the mean size) in rev-vdW-DF2, 0.50 (55%) in r²SCAN+rVV10, 0.35 (39%) in optB88-vdW and 0.16 (18%) in RPBE. On average rev-vdW-DF2 put the 7 from the gas 0.56 eV (77%) too low, the 5 splittings on the surface 0.29 eV (31%) too low and the 3 recombinations 0.28 eV (22%) too high. In rev-vdW-DF2, 29 differences between them of over 0.2 eV (0.87 on average) were 58% off, and 86% had the right sign. So rev-vdW-DF2 missed our pass mark (0.2 eV and 25%, with differences under 50% off and 85% right in sign). RPBE met it. Trends between faces are barely tested. No measured case had a halogen, a precursor or a large ligand, or was on Mo or a silicide.", "Against 9 binding energies of H, O and small molecules on Ru, Rh and Ir, derived from measurements, the mean absolute error was 0.33 eV (29% of the mean size) in rev-vdW-DF2, 0.49 (43%) in r²SCAN+rVV10, 0.33 (29%) in optB88-vdW and 0.29 (25%) in RPBE. In rev-vdW-DF2, all of them were too strong. RPBE's error is mostly that of NH₃ and two alkanes, which it binds too weakly or not at all. In rev-vdW-DF2, 7 differences between them of over 0.2 eV (0.61 on average) were 25% off, and 100% had the right sign. So rev-vdW-DF2 missed our pass mark (0.2 eV and 25%, with differences under 50% off and 85% right in sign). Trends between faces are barely tested. No measured case had a halogen, a precursor or a large ligand, or was on Mo or a compound."], "this_network": {"fragments": 18, "steps": {"with a saddle": 12, "with no saddle on their lowest proposed path": 1, "with an estimated top": 1, "dropped, since a fragment of theirs falls apart by itself": 4, "left out for want of a value": 1}, "layers": 3, "left_out": ["H2* + Br* → HBr* + H*"]}, "how_steps_are_given": "Each functional's list is the reaction energy and the barrier (electronic, in eV), and log10 of the rate constant per second at 200, 300 and 400 °C. All are for the bare face, and count from reactants that lie apart, so crowding changes them. A rate is the constant times each reactant's coverage, and a landing's is for one site at its dose's pressure. The bonds and the prefactor are rev-vdW-DF2's, and the prefactor goes with the electronic barrier at 300 °C. The lists of fastest steps rank only scissions, chosen transfers and desorption, and not additions or most other reverse steps, which may be faster.", "cycle": {"simulation": "rev-vdW-DF2's at 300 °C", "outcome": "self-limited growth", "its last cycle's balance for each W atom, to two figures, without traces but with side reactions, which an endless supply of gas can make huge": "630 WBr5(g) + 79 HI(g) → W(s) + 630 WBr4(g) + 310 Br2(g) + 34 H2(g) + 39 I2(g) + 11 HBr(g)", "doubt": "For its gases to leave at 300 °C, the model's crowding has to weaken their binding: WBr4's by at least 3.6 eV, Br2's by at least 3.3 eV and I2's by at least 3.1 eV. On a real face they may stay, or react in another way.", "route": "One closed route along that cycle's net flows, for one unit of W. Others run beside it, so its net reaction needn't be the balance. By rev-vdW-DF2's free energies, about 1e-4 Pa of each by-product would stop it, and the model lets none build up. On balance this route takes up no HI and H2.", "net": {"reaction": "WBr5(g) → W(s) + 5/2 Br2(g)", "electronic energy, and free energy at 200, 300 and 400 °C with each gas at 1 bar, in eV": {"rev-vdW-DF2": [3.13, 2.22, 2.04, 1.87], "r²SCAN+rVV10": [3.61, 2.7, 2.53, 2.36], "optB88-vdW": [3.35, 2.45, 2.27, 2.1], "RPBE": [3.13, 2.23, 2.05, 1.88]}, "agreement": "The functionals agree on the sign at 300 °C, where they differ by up to 0.49 eV, or 22% of its mean size.", "by_other_methods": {"about": "Enthalpy at 298 K, partly from measurement. The gases and the solid's free atoms are in each method, in Gaussians, with rev-vdW-DF2's vibrations. The atoms condense by their elements' measured enthalpies of sublimation (CRC Handbook, 2000), and a compound forms from its elements in rev-vdW-DF2. It has no spin–orbit coupling, whose lowering of a heavy atom would put deposition further downhill. No rate or simulation uses it. Against the tabulated enthalpies of 12 reductions of gaseous halides and oxides by H₂, the mean absolute error was 0.46 eV (20% of the mean size) in ωB97M-V, 0.55 (23%) in ωB97M(2) and 0.35 (15%) in CCSD(T). So ωB97M-V missed our pass mark (0.5 eV and 15%). On the 26 reactions by which the slabs' methods were checked, the mean absolute error was 0.72 eV (21% of the mean size) in ωB97M-V, 0.85 (25%) in ωB97M(2) and 0.32 (9.4%) in CCSD(T). On the 3 that burn ligands, the mean absolute error was 1.68 eV (2.7% of the mean size) in ωB97M-V, 1.68 (2.7%) in ωB97M(2) and 0.32 (2.1%) in CCSD(T) (on the 1 that gave a value). No scored case had Rh or Ir.", "enthalpy_at_25_°C_eV": {"CCSD(T)": 3.06, "ωB97M-V": 2.52, "ωB97M(2)": 3.44}}}, "doses": [{"dose": "WBr5", "sum": "WBr5(g) → W(s) + 5/2 Br2(g)", "steps": [{"step": "WBr5(g) → WBr5*", "rev-vdW-DF2": [-6.15, 0.0, 3.5, 3.5, 3.4], "r²SCAN+rVV10": [-6.75, 0.0, 3.5, 3.5, 3.4], "optB88-vdW": [-5.93, 0.0, 3.5, 3.5, 3.4], "RPBE": [-3.9, 0.0, 3.5, 3.5, 3.4]}, {"step": "WBr5* → WBr2* + 3 Br*, with no saddle by assumption", "note": "Many starts of WBr5* fell apart as they relaxed on the learned potential PET-MAD, so the simulation lets it split and rejoin with no saddle, beside any path that has one. DFT didn't test that.", "reaction_energy_eV": {"rev-vdW-DF2": -2.55, "r²SCAN+rVV10": -2.72, "optB88-vdW": -2.51, "RPBE": -2.64}}, {"step": "WBr2* → WBr* + Br*", "rev-vdW-DF2": [0.02, 0.46, 7.9, 8.7, 9.3], "r²SCAN+rVV10": [-0.11, 0.44, 8.1, 8.9, 9.5], "optB88-vdW": [0.03, 0.49, 7.5, 8.4, 9.1], "RPBE": [-0.17, 0.55, 7.0, 8.0, 8.7], "bonds_at_the_saddle": "W–Br 2.93 Å", "log10_prefactor": 12.8}, {"step": "WBr* → W* + Br*", "rev-vdW-DF2": [-0.19, 0.23, 10.0, 10.4, 10.7], "r²SCAN+rVV10": [-0.2, 0.29, 9.4, 9.9, 10.3], "optB88-vdW": [-0.12, 0.26, 9.7, 10.2, 10.5], "RPBE": [0.14, 0.54, 6.8, 7.7, 8.4], "bonds_at_the_saddle": "W–Br 2.94 Å", "log10_prefactor": 12.5}, {"step": "2 Br* → Br2(g)", "times": "5/2", "note": "No minimum was found for Br2*, whose pieces stand for it.", "rev-vdW-DF2": [5.32, 5.32, -40.1, -30.3, -23.5], "r²SCAN+rVV10": [5.9, 5.9, -46.3, -35.5, -27.9], "optB88-vdW": [5.25, 5.25, -39.3, -29.7, -23.0], "RPBE": [4.37, 4.37, -29.9, -22.0, -16.4], "log10_prefactor": 16.4}, {"step": "W* → W(s)", "reaction_energy_eV": {"rev-vdW-DF2": -1.3, "r²SCAN+rVV10": -1.36, "optB88-vdW": -1.22, "RPBE": -1.2}}]}]}, "competing_reactions": {"fastest_steps_of_each_reactant_and_ligand": {"WBr5*": [{"step": "WBr5* → WBr2* + 3 Br*, with no saddle by assumption", "values": "as above"}, {"step": "WBr5* → WBr4* + Br*", "note": "In DFT further bonds parted beyond its top.", "rev-vdW-DF2": [-1.13, 0.02, 12.1, 12.1, 12.1], "r²SCAN+rVV10": [-1.24, 0.02, 12.1, 12.1, 12.1], "optB88-vdW": [-1.11, 0.03, 12.0, 12.0, 12.1], "RPBE": [-1.01, 0.05, 11.8, 11.9, 12.0], "bonds_at_the_saddle": "W–Br 2.79 Å", "log10_prefactor": 12.3}, {"step": "WBr5* → WBr5(g)", "rev-vdW-DF2": [6.15, 6.15, -46.5, -35.2, -27.4], "r²SCAN+rVV10": [6.75, 6.75, -52.9, -40.5, -31.9], "optB88-vdW": [5.93, 5.93, -44.2, -33.3, -25.8], "RPBE": [3.9, 3.9, -22.5, -15.5, -10.6], "log10_prefactor": 18.8}], "HI*": [{"step": "HI* → H* + I*", "rev-vdW-DF2": [-2.4, 0.02, 12.6, 12.6, 12.6], "r²SCAN+rVV10": [-2.66, 0.01, 12.7, 12.7, 12.7], "optB88-vdW": [-2.37, 0.03, 12.5, 12.5, 12.6], "RPBE": [-2.34, 0.05, 12.3, 12.4, 12.4], "bonds_at_the_saddle": "I–H 1.75 Å", "log10_prefactor": 12.8}, {"step": "Br* + HI* → HBr* + I*", "rev-vdW-DF2": [0.1, 0.2, 10.6, 10.9, 11.1], "r²SCAN+rVV10": [0.14, 0.23, 10.2, 10.6, 10.8], "optB88-vdW": [0.07, 0.2, 10.6, 10.9, 11.1], "RPBE": [0.0, 0.24, 10.1, 10.4, 10.7], "bonds_at_the_saddle": "I–H 1.95 Å, H–Br 1.77 Å", "log10_prefactor": 12.6}, {"step": "HI* → HI(g)", "rev-vdW-DF2": [0.84, 0.84, 6.5, 8.0, 9.0], "r²SCAN+rVV10": [0.99, 0.99, 5.0, 6.7, 7.9], "optB88-vdW": [0.79, 0.79, 7.1, 8.4, 9.4], "RPBE": [0.26, 0.26, 12.8, 13.1, 13.1], "log10_prefactor": 15.4}], "H2*": [{"step": "H2* → 2 H*", "rev-vdW-DF2": [-1.03, 0.04, 13.0, 13.1, 13.0], "r²SCAN+rVV10": [-1.21, 0.02, 13.0, 13.1, 13.1], "optB88-vdW": [-1.0, 0.06, 12.9, 12.9, 12.9], "RPBE": [-1.01, 0.05, 13.0, 13.0, 13.0], "bonds_at_the_saddle": "H–H 1.05 Å", "log10_prefactor": 13.4}, {"step": "H2* → H2(g)", "rev-vdW-DF2": [0.43, 0.43, 10.3, 11.0, 11.5], "r²SCAN+rVV10": [0.58, 0.58, 8.8, 9.7, 10.4], "optB88-vdW": [0.37, 0.37, 11.0, 11.5, 11.9], "RPBE": [0.25, 0.25, 12.2, 12.6, 12.8], "log10_prefactor": 14.8}]}, "the_precursor_alone": {"about": "One dose and purge of the precursor on the clean face at 400 °C, in rev-vdW-DF2's simulation.", "gases_given_off_less_taken_up_per_nm2": {"WBr5(g)": -1800, "WBr4(g)": 1800, "Br2(g)": 890, "Br(g)": 0.23}, "left_on_each_nm2": {"Br*": 8.7}, "doubt": "For its gases to leave at 400 °C, the model's crowding has to weaken their binding: WBr4's by at least 3.2 eV, Br2's by at least 3.0 eV and Br's by at least 1.8 eV. On a real face they may stay, or react in another way.", "one_of_its_routes": "WBr5(g) → WBr4(g) + 1/2 Br2(g)", "steps": [{"step": "WBr5(g) → WBr5*", "values": "as above"}, {"step": "WBr5* → WBr4* + Br*", "values": "as above"}, {"step": "WBr4* → WBr4(g)", "rev-vdW-DF2": [5.88, 5.88, -43.3, -32.6, -25.1], "r²SCAN+rVV10": [6.17, 6.17, -46.4, -35.1, -27.2], "optB88-vdW": [5.68, 5.68, -41.2, -30.8, -23.6], "RPBE": [3.65, 3.65, -19.6, -13.0, -8.4], "log10_prefactor": 19.1}, {"step": "2 Br* → Br2(g)", "times": "1/2", "values": "as above"}]}, "by_thermodynamics": {"about": "Each reactant's most favourable overall reaction by itself or with the film, whatever its rate, among the calculated solids and this network's gases, by rev-vdW-DF2's free energy at 300 °C.", "WBr5": "none", "HI": {"reaction": "1/2 W(s) + HI(g) → 1/2 WI2(s) + 1/2 H2(g)", "electronic energy, and free energy at 200, 300 and 400 °C with each gas at 1 bar, in eV": {"rev-vdW-DF2": [-0.63, -0.16, -0.07, 0.02], "r²SCAN+rVV10": [-0.69, -0.21, -0.12, -0.03], "optB88-vdW": [-0.75, -0.27, -0.18, -0.09], "RPBE": [-0.26, 0.22, 0.31, 0.4]}, "agreement": "The functionals disagree on the sign at 300 °C, where they differ by up to 0.49 eV, or 288% of its mean size."}, "H2": "none"}, "decomposition_in_the_gas": {"method": "Single points in Gaussian bases in our DFT code, on PBE0-D3(BJ) structures, for the single steps that a search with the learned potential OrbMol-v2 found likeliest. Saddles have transition-state theory's rates, and bonds that break without one a ceiling, from rejoining at every collision. The rates are for 10 Pa of the vapour in 100 Pa of N2, and are forward ones alone, so less is lost where the products rejoin. Surfaces, chains and routes of several steps aren't counted, and can be far faster. Against 5 measured rates of silanes' and aluminium alkyls' eliminations at high pressure, the rates were off by a mean factor of 18.1 in ωB97M-V, 19.8 in PBE0-D3(BJ) and 86.0 in r²SCAN-D4. As free-energy barriers, in ωB97M-V, 8 differences between them of over 0.2 eV (0.68 on average) were 29% off, and 100% had the right sign. So ωB97M-V missed our pass mark (tenfold, with differences under 50% off and 85% right in sign). No transition metal's rate was checked, nor the slowing at low pressure. These rates aren't in the simulation.", "WBr5": {"fastest_at_400_°C": "WBr5 → WBr4 + Br", "log10 of a ceiling on the calculated channels' forward rate per second at 200, 300 and 400 °C": {"ωB97M-V": [-2.6, 0.2, 1.9], "PBE0-D3(BJ)": [-5.3, -1.8, 0.4], "r²SCAN-D4": [-6.3, -2.6, -0.2], "ωB97M(2)": [-5.9, -2.2, 0.1], "CCSD(T)": [-4.8, -1.4, 0.7]}}, "HI": {"fastest_at_400_°C": "HI → H + I", "log10 of a ceiling on the calculated channels' forward rate per second at 200, 300 and 400 °C": {"ωB97M-V": [-24.1, -18.8, -15.0], "PBE0-D3(BJ)": [-24.3, -18.9, -15.1], "r²SCAN-D4": [-24.6, -19.2, -15.3], "ωB97M(2)": [-24.9, -19.4, -15.6], "CCSD(T)": [-25.1, -19.6, -15.7]}}, "H2": {"fastest_at_400_°C": "H2 → 2 H", "log10 of a ceiling on the calculated channels' forward rate per second at 200, 300 and 400 °C": {"ωB97M-V": [-39.8, -31.6, -25.8], "PBE0-D3(BJ)": [-38.0, -30.1, -24.5], "r²SCAN-D4": [-39.4, -31.3, -25.6], "ωB97M(2)": [-39.8, -31.6, -25.8], "CCSD(T)": [-40.2, -31.9, -26.1]}}}}, "simulated_growth": {"about": "Simulated every 25 °C. Growth is the metal's atoms a nm² in the last cycle, and counts from 0.15. It's unlimited, as in chemical vapour deposition, if it's over 30 or if a dose of the precursor by itself still deposits over a quarter as much after 200 to 1,900 s of it, on the shared steps, which lack any traps or routes that this cycle's add. That deposit may then still be changing, by tenfold or more. What one reactant deposits otherwise is named at about that share, and etching is a net loss of the metal. Such rates assume an endless supply of gas. Self-limited growth needn't be saturated, since the cycle may clear the residues that stop a reactant by itself. A window is where growth is self-limited, the metal's share of the deposit is within 9 at.% of the film's, the precursor doesn't go on depositing with its residues, and no foreign solid is named. One is named only if it's favoured at the end of every dose (in unlimited growth, of the precursor's), among the elements and the incomplete set of compounds, nearly all binary, that were calculated. The face also has to hold over one atom a nm² of each of its foreign elements, even if only in whole ligands, so a solid may be favoured within a window too. Of several, the one that gains most for each of its atoms is named, though another may be more stable. All four functionals put every checked deposition from a halide, a carbonyl or RuO4 too far uphill, by about half of its enthalpy's mean size, so a lack of growth, or etching, may be false even where they agree.", "doubt": "Its outcome depends on steps whose tops weren't found. WBr4 (which is assumed to be as volatile as WCl4) leaves as fast as its vapour pressure in the model allows at 150 °C in rev-vdW-DF2; 75 °C in r²SCAN+rVV10; 175 to 200 °C in optB88-vdW. That rate is an upper bound, and the pressure can be several powers of ten off, so any etching, onset or end of growth there is unsure. Up to 400 °C the film is etched as WBr4 (which is assumed to be as volatile as WCl4) in only some functionals (400 °C in RPBE), so that may be their error.", "rev-vdW-DF2": {"outcomes": {"50 °C": "no growth of W", "75 to 150 °C": "self-limited growth", "175 to 250 °C": "no growth of W", "275 to 525 °C": "self-limited growth", "550 to 650 °C": "etching"}, "°C": [100, 150, 200, 250, 300, 350, 400], "W in a cycle": [0.67, 0.2, 0.0096, 0.12, 0.27, 0.43, 0.64], "W from the precursor alone": [0, 0, 0, 0, 0, 0, 0], "at_50_°C_where_the_cycles_give_no_growth": {"left_on_each_nm2": {"H*": 14, "I*": 7.1, "WBr5*": 3.6}, "most_limiting_step": "Br* + HI* → HBr* + I*, in the dose and purge of HI. Its barrier on the bare face is 0.20 eV. Made ten times faster both ways, it raises the growth a few cycles later from 0.013 to 0.042, the most of 8 tried that pile up no residue. Over the last 20 of 200 more cycles the mean growth is 0.042 with that haste, and 0.013 without."}}, "r²SCAN+rVV10": {"outcomes": {"50 to 75 °C": "no growth of W", "100 °C": "self-limited growth", "125 to 275 °C": "no growth of W", "300 to 600 °C": "self-limited growth", "625 °C": "no growth of W", "650 °C": "etching"}, "°C": [100, 150, 200, 250, 300, 350, 400], "W in a cycle": [0.21, 0, 0, 0.049, 0.16, 0.31, 0.49], "W from the precursor alone": [0, 0, 0, 0, 0, 0, 0], "at_75_°C_where_the_cycles_give_no_growth": {"left_on_each_nm2": {"H*": 14, "I*": 7.1, "WBr5*": 3.3, "Br*": 0.18}, "most_limiting_step": "WBr5* → WBr5(g), in the dose and purge of HI. Its barrier on the bare face is 6.75 eV. Made ten times faster both ways, it raises the growth a few cycles later from 2.2e-06 to 2.6e-05, the most of 7 tried that pile up no residue. Over the last 20 of 200 more cycles the mean growth is 2.6e-05 with that haste, and 2.2e-06 without."}}, "optB88-vdW": {"outcomes": {"50 to 75 °C": "no growth of W", "100 to 175 °C": "self-limited growth", "200 to 250 °C": "no growth of W", "275 to 500 °C": "self-limited growth", "525 to 650 °C": "etching"}, "°C": [100, 150, 200, 250, 300, 350, 400], "W in a cycle": [0.64, 0.59, 0, 0.11, 0.25, 0.41, 0.57], "W from the precursor alone": [0, 0, 0, 0, 0, 0, -0.069], "earlier_cycles_that_did_grow_where_the_last_doesn't,_if_ten_or_more": {"75 °C": 24}, "at_75_°C_where_the_cycles_give_no_growth": {"left_on_each_nm2": {"H*": 11, "I*": 7.0, "WBr5*": 3.2, "Br*": 0.16}, "most_limiting_step": "Br* + HI* → HBr* + I*, in the dose and purge of HI. Its barrier on the bare face is 0.20 eV. Made ten times faster both ways, it raises the growth a few cycles later from 0.11 to 0.68, the most of 6 tried that pile up no residue. Over the last 20 of 200 more cycles the mean growth is 0.68 with that haste, and 0.11 without."}}, "RPBE": {"outcomes": {"50 to 200 °C": "no growth of W", "225 to 375 °C": "self-limited growth", "400 to 650 °C": "etching"}, "°C": [100, 150, 200, 250, 300, 350, 400], "W in a cycle": [0, 0, 0.092, 0.3, 0.43, 0.43, -0.87], "W from the precursor alone": [0, 0, 0, 0, -0.015, -0.1, -1.5], "at_200_°C_where_the_cycles_give_no_growth": {"left_on_each_nm2": {"I*": 5.7, "Br*": 5.7}, "most_limiting_step": "WBr* → W* + Br*, in the dose and purge of WBr5. Its barrier on the bare face is 0.54 eV. Made ten times faster both ways, it raises the growth a few cycles later from 0.092 to 0.21, the most of 9 tried that pile up no residue. Over the last 20 of 200 more cycles the mean growth is 0.21 with that haste, and 0.092 without. It makes a bare adatom, which real growth may not need."}}, "rev-vdW-DF2, if every adsorbate crowds every other": {"50 to 75 °C": "no growth of W", "100 to 150 °C": "self-limited growth", "175 to 350 °C": "no growth of W", "375 to 450 °C": "self-limited growth", "475 °C": "unlimited growth", "500 to 525 °C": "self-limited growth", "550 to 650 °C": "etching"}, "rev-vdW-DF2, if a metal atom can join or leave the film with one halogen, as at a kink": {"50 °C": "no growth of W", "75 to 150 °C": "self-limited growth", "175 to 200 °C": "no growth of W", "225 to 450 °C": "self-limited growth", "475 to 650 °C": "etching"}}, "one_simulated_cycle": {"about": "Cycle 4 of rev-vdW-DF2's simulation at 300 °C, on each nm². Only the largest amounts are given.", "doses": [{"dose": "WBr5", "gases_given_off_less_taken_up": {"WBr5(g)": -170, "WBr4(g)": 170, "Br2(g)": 84}, "left_after_its_purge": {"Br*": 8.8, "I*": 7.0}}, {"dose": "HI", "gases_given_off_less_taken_up": {"HI(g)": -21, "I2(g)": 11, "H2(g)": 9.1, "HBr(g)": 3.0, "I(g)": 0.011}, "left_after_its_purge": {"I*": 7.0, "Br*": 5.8}}, {"dose": "H2", "gases_given_off_less_taken_up": {}, "left_after_its_purge": {"I*": 7.0, "Br*": 5.8}}]}, "simulated_window_up_to_400_°C": {"rev-vdW-DF2": "75 to 150 and 275 to 400 °C", "r²SCAN+rVV10": "100 and 300 to 400 °C", "optB88-vdW": "100 to 175 and 275 to 400 °C", "RPBE": "225 to 375 °C", "agreement": "All have one, and share 300 to 375 °C.", "rev-vdW-DF2, if every adsorbate crowds every other": "100 to 150 and 375 to 400 °C", "rev-vdW-DF2, if the steps whose tops weren't found have no barrier": "100 to 150 and 275 to 400 °C", "rev-vdW-DF2, if a metal atom can join or leave the film with one halogen, as at a kink": "75 to 150 and 225 to 400 °C"}}